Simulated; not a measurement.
{"formula": "ZrPd8Al2", "space_group": "C2/m", "property": "plasma frequency and Fermi velocity", "method": {"name": "r²SCAN", "program": "The DFT code and BoltzTraP2 26.3.1", "known_error": "In our tests on 28 metals, its plasma frequencies missed the measured ones by 13% in the median and were mostly too high, most of all in the magnets Fe and FeSn, at 1.7 and 2.6 times the measured."}, "notes": ["BoltzTraP2 interpolated the bands from 2646 irreducible k-points. The sums over the Fermi surface are at 300 K, without spin–orbit coupling. The plasma frequency is Drude's, unscreened. All electrons are taken to have one mean free path λ, which isn't calculated. Correlations that make electrons heavier are left out."], "values": {"plasma_frequency_eV": 3.68, "rms_fermi_velocity_1e5_m_per_s": 4.29, "resistivity_times_mean_free_path_1e-16_ohm_m2": 16.9, "lowest_plasma_frequency_eV": 3.25, "highest_plasma_frequency_eV": 3.95, "resistivity_times_mean_free_path_along_best_axis_1e-16_ohm_m2": 15.0, "resistivity_times_mean_free_path_along_worst_axis_1e-16_ohm_m2": 20.1}, "structure": {"cell": {"a": 13.769, "b": 4.075, "c": 6.367, "beta": 110.98}, "sites": [["Zr", "2a", 0, 0, 0], ["Pd", "4i", 0.1096, 0, 0.4689], ["Pd", "4i", 0.1802, 0, 0.9311], ["Pd", "4i", 0.3469, 0, 0.7843], ["Pd", "4i", 0.4597, 0, 0.2735], ["Al", "4i", 0.2835, 0, 0.3441]], "relaxed_in": "r²SCAN", "starting_structure": "a calculated one from the Alexandria database"}, "ground_state": {"method": "r²SCAN", "program": "dft", "energy_above_hull_meV_per_atom": 70, "magnetic_order": "none"}, "notes_on_the_results": {"notes": ["The plasma frequency is 3.95 eV at 30° from [101], 3.81 along b and 3.25 at 13° from [10−1], with a root mean square of 3.68. On their own k-mesh, these sums have 0.43 states per eV and atom at the Fermi level.", "The resistivity times λ is 15.0 × 10⁻¹⁶ Ω m² along b, 16.3 at 31° from the normal to the ab plane and 20.1 at 11° from [10−1], with a harmonic mean of 16.9."]}, "run_times": {"this_property": ["r²SCAN single point with band energies, 9 runs (11 atoms, 288 k-points): from 13 s (bands at 121 k-points) to 38 s (bands at 882 k-points) on 16 vCPUs, summing to 3.8 min.", "BoltzTraP2, band interpolation and Boltzmann transport, 4 runs (11 atoms, 5 bands): from 5 s (121 irreducible k-points) to 34 s (2,646 irreducible k-points) on 4 vCPUs (Intel Xeon), summing to 54 s.", "Together these used 65 vCPU-minutes."]}}